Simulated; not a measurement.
{"material": "amorphous Nb₀.₈Ba₀.₂O₂.₂ on monolayer WS₂", "family": "amorphous insulators on monolayer channels", "design": {"channel": "WS2", "host": "Nb", "guest": "Ba", "share": 0.2, "nitrogen": 0}, "what": "band alignment of amorphous Nb₀.₈Ba₀.₂O₂.₂ and monolayer WS₂, as the mean of 15 stacks", "method": "A stack is periodic, with one perfect trigonal prismatic sheet of 12 formula units between the two faces of a film of the insulator. The film was melted and quenched alone by the learned potential PET-MAD, with every mass set to 25 u, and four hydrogens on each face, which extra anions balance (two H₂O in an oxide). Restraints kept it within 21 Å, the anions apart, and each hydrogen on an anion near its face. That potential, with D3's dispersion, laid the sheet on the film and set the stack's height. Then r²SCAN+rVV10 relaxed its atoms for up to about eight steps at Γ, and r²SCAN at one other k-point lined up the sheet and the film's middle by the potentials at their atoms. The insulator's edges are medians over 6 cells of the glass alone, which PET-MAD quenched and r²SCAN relaxed. They are from PBE0 with 1/ε∞ of exact exchange, in one snapshot of PET-MAD's zero-point and 300 K vibrations. The sheet is cut from the 2H crystal, as r²SCAN+rVV10 relaxes that. Its edges are the free sheet's in HSE06, each moved as spin–orbit coupling moves r²SCAN's. The code is our DFT code, but for the crystal, the spin–orbit shifts and the glass's ε∞, which are VASP's. VASP is version 6.6.1, in our patched build r9 for the channel, and our patched build r10 for the permittivity. Stacks and cells of the glass are tested by their structures, with limits of our own, and those that fail are left out of the means. A stack fails if its film flew apart in the melt, if its film is polarised, if it holds a molecule of N₂, or if it partly crystallised. A cell of the glass fails for either of the last two reasons, and also counts as partly crystallised if neighbouring cations' bond-order vectors q₆ overlap by over 0.5 on average. One with a bond between two anions is also run in r²SCAN on 2×2×2 k-points, and fails unless it has a gap of at least 0.5 eV there. Any that fail several tests are counted under only one. The method's own check against measurements was made without these tests. A film counts as polarised if its ions' formal charges, such as −2 for O, add up to a dipole of over 15 e Å, or if its potential varies by over 1 eV with depth. That potential is r²SCAN's at the atoms, less the bulk glass's, averaged over each of six layers 3 Å deep, and without the part that the two surfaces share in the median of this design's films. In 4 of the 6 cells of the glass that count, the conduction edge passes over a different number of empty levels in the snapshot than at rest, so its shift with the vibrations is partly a change of level. PET-MAD gives forces in two ways, as the gradient of its energy and by a quicker direct prediction, which needn't agree with it. The glass alone was quenched with the gradient. The stacks, and the glasses in the method's own check against measurements, were quenched with the direct forces. The optical permittivity is from r²SCAN in VASP.", "check_against_measurements": {"summary": "This method failed its check, against 20 barriers for holes by photoemission on MoS₂ and WS₂ of one or more layers. A change of insulator was 1.31 eV off (root mean square), where 0.5 was allowed and predicting no change gives 1.28. The values were 1.0 eV off, and the worst, one each of TiO₂ and ZnO, 2.5 eV. Three changes of channel on silica were 0.95 eV off, against 0.57. Six conduction edges by internal photoemission were from 0.4 eV too low to 1.4 eV too high. These figures are from before hydrogen was tethered to the anions in the melt. The channel's gap, which the barrier for electrons subtracts, is unchecked, as are the density, the permittivity and the bonds.", "properties": {}}, "caveats": ["A stack has a gap if r²SCAN gives it over 0.3 eV at its one k-point. The others are averaged in, and the mean is unsound if they are the majority.", "By our own rule, a cell is partly crystallised if its cations' strongest Bragg peak is over half a perfect crystal's. Glassy ones have 0.15 to 0.4 of it, and some lie between.", "The hybrid's gaps of these glasses can miss those of real films by about 2 eV either way. Silica's is 9.9 eV against a measured 8.9 (Afanas'ev and Stesmans, 2000).", "The quick quench leaves defects in some films, such as molecules of water, or silicon with under four anions."], "caution": "Some of these results are doubtful; see the notes after them.", "percent_of_stacks_with_a_gap": 100.0, "channel_gap_ev": 2.09, "values": {"electron_barrier_ev": 0.61, "hole_barrier_ev": 2.71, "insulator_gap_ev": 5.41, "density_g_cm3": 4.11, "optical_permittivity": 3.652}, "standard_errors_of_sampling": {"electron_barrier_ev": 0.095, "hole_barrier_ev": 0.11, "insulator_gap_ev": 0.109, "density_g_cm3": 0.066, "optical_permittivity": 0.081}, "standard_deviation_between_stacks_ev": 0.249, "with_the_glass_edges_from": {"r2scan": {"electron_barrier_ev": -0.084, "hole_barrier_ev": 1.673}, "hse06": {"electron_barrier_ev": 0.262, "hole_barrier_ev": 2.377}, "dielectric_dependent_pbe0_at_rest": {"electron_barrier_ev": 0.739, "hole_barrier_ev": 2.965}}, "tests_of_the_structures": {"stacks": {"calculated": 16, "passed": 15, "polarised": 1}, "cells_of_the_glass": {"calculated": 6, "passed": 6}}, "estimate_for_four_sheets": {"how": "No such stack was calculated. Four free sheets' edges are placed by the potentials at their outermost sheet's atoms, in the monolayer's line-up. They are from a 6×6 k-mesh, which can widen the gap by about 0.1 eV.", "electron_barrier_ev": 0.645, "hole_barrier_ev": 3.091, "channel_gap_ev": 1.674}, "definitions": "The barrier for holes is the channel's valence edge less the insulator's, and that for electrons is the insulator's conduction edge less the channel's. By our own rule, the glass's valence edge passes over one filled level for every 20 anions, which in oxides usually puts it 0.2 to 0.7 eV under the highest, and with nitrogen can put it further. Its conduction edge passes over up to as many empty levels that are spread over fewer than ten atoms.", "notes_on_the_results": {"caveats": ["The barriers rest on the dipoles of the film's faces, which the potential and the assumed amount of hydrogen set, and the standard errors leave that out. The potential feels no long-range field, and nothing keeps a film unpolarised. So a stack's barriers are for the film's middle, between faces whose own can differ by up to 1 eV in the stacks that count. An insulator that is grown on a sheet may meet it quite differently, and its screening of the sheet's gap isn't included."]}, "run_times": ["r²SCAN and HSE06 on the channel in our DFT code, 2 runs (3 to 12 atoms): 22 to 28 s each on 16 vCPUs (AMD EPYC, Intel Xeon).", "melt and quench of the film with PET-MAD, 16 runs (124 atoms): 1,020 to 2,087 s each on 4 vCPUs (AMD EPYC, Intel Xeon).", "relaxation of the sheet on the film with PET-MAD and D3, 16 runs (160 atoms): 394 to 878 s each on 4 vCPUs (AMD EPYC).", "r²SCAN+rVV10 relaxation of the stack in our DFT code, 16 runs (160 atoms): 66 to 257 s each on 16 vCPUs (AMD EPYC, Intel Xeon).", "melt, quench and vibrations of the glass with PET-MAD, on its energy's gradient, 6 runs (96 atoms): 2,501 to 3,493 s each on 4 vCPUs (AMD EPYC).", "r²SCAN relaxation of the glass in our DFT code, 6 runs (96 atoms): 275 to 470 s each on 16 vCPUs (AMD EPYC, Intel Xeon).", "levels of the glass in our DFT code, once with HSE06 and twice with dielectric-dependent PBE0, 6 runs (96 atoms): 262 to 711 s each on 16 vCPUs (AMD EPYC, Intel Xeon)."]}